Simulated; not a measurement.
{"formula": "K3Gd(BH4)6", "space_group": "P2_1/c", "property": "infrared spectrum", "method": {"name": "r²SCAN, from the harmonic vibrations at Γ and the Born charges, with those charges from Berry phases, and with the electronic permittivity in HSE06", "program": "dft", "known_error": "In our tests of r²SCAN on 200 measured infrared and Raman lines of 41 crystals, half of the frequencies were within 1.6% and nine in ten within 7%, soft ones worst, but no intensity was compared with a measurement; none of those tests was on a magnet."}, "notes": ["In our tests HSE06's electronic permittivity was 5% below the measured one in MnO, and 7 to 25% below PBEsol+U's in four oxides.", "By symmetry, the optical modes are 48Ag + 48Bg, seen in Raman spectra alone; and 53Au + 52Bu, seen in infrared spectra alone.", "Only a few kinds of bond are examined in naming a mode's motion, so it may also stretch others.", "The lines are at their harmonic, transverse frequencies. Stability away from Γ wasn't calculated. Intensities are areas, averaged over directions and for a mole of the formula as it's written. A relative one has the largest as 100, and is null where symmetry forbids the line. Brackets give the direction of the field that is absorbed. Only the main shares of the kinetic energy are given.", "Harmonic stretches of bonds to H lie several per cent above the real ones.", "The remaining notes are on the crystal's structure and ground state.", "The gap in r²SCAN is typically 20 to 30% too narrow, by our tests.", "r²SCAN can choose the wrong magnetic order, or give one to a crystal that really has none."], "caution": "Some of these results are doubtful; see the notes after them.", "structure": {"cell": {"a": 7.705, "b": 8.181, "c": 13.704, "beta": 123.99}, "sites": [["K", "2a", 0, 0, 0], ["K", "4e", 0.2493, -0.0754, 0.7627], ["Gd", "2d", 0.5, 0, 0.5], ["B", "4e", 0.1361, 0.6729, 0.9332], ["B", "4e", 0.2722, 0.2065, 0.9395], ["B", "4e", 0.4015, 0.5277, 0.7693], ["H", "4e", 0.0023, 0.7349, 0.8405], ["H", "4e", 0.0835, 0.2828, 0.3871], ["H", "4e", 0.1454, 0.5256, 0.9179], ["H", "4e", 0.2846, 0.5712, 0.7993], ["H", "4e", 0.1019, 0.688, 0.0089], ["H", "4e", 0.3065, 0.7361, 0.9672], ["H", "4e", 0.3309, 0.0654, 0.9596], ["H", "4e", 0.3536, 0.2236, 0.535], ["H", "4e", 0.328, 0.2294, 0.3801], ["H", "4e", 0.4324, 0.6416, 0.7241], ["H", "4e", 0.3267, 0.0902, 0.2056], ["H", "4e", 0.5706, 0.4852, 0.8573]], "relaxed_in": "r²SCAN", "starting_structure": "a calculated one from the Materials Project"}, "values": {"infrared_active_lines": 105, "strongest_line_cm-1": 2304, "its_intensity_km_per_mol": 879, "total_intensity_km_per_mol": 12589, "highest_polar_longitudinal_frequency_cm-1": 2502, "lines": [{"frequency_cm-1": 42, "symmetry": "Au (∥ b)", "relative_intensity": 0, "raman_active": false, "kinetic_energy": "Gd 57%, K 20%, B 16%"}, {"frequency_cm-1": 46, "symmetry": "Bu (⊥ b)", "relative_intensity": 0, "raman_active": false, "kinetic_energy": "Gd 64%, K 17%"}, {"frequency_cm-1": 54, "symmetry": "Bu (⊥ b)", "relative_intensity": 0, "raman_active": false, "kinetic_energy": "K 81%"}, {"frequency_cm-1": 59, "symmetry": "Au (∥ b)", "relative_intensity": 0, "raman_active": false, "kinetic_energy": "K 83%"}, {"frequency_cm-1": 61, "symmetry": "Au (∥ b)", "relative_intensity": 0, "raman_active": false, "kinetic_energy": "Gd 61%, K 25%"}, {"frequency_cm-1": 62, "symmetry": "Ag", "relative_intensity": null, "raman_active": true, "kinetic_energy": "K 84%"}, {"frequency_cm-1": 63, "symmetry": "Bg", "relative_intensity": null, "raman_active": true, "kinetic_energy": "K 57%, B 29%"}, {"frequency_cm-1": 68, "symmetry": "Au (∥ b)", "relative_intensity": 0, "raman_active": false, "kinetic_energy": "K 86%"}, {"frequency_cm-1": 70, "symmetry": "Ag", "relative_intensity": null, "raman_active": true, "kinetic_energy": "K 93%"}, {"frequency_cm-1": 75, "symmetry": "Bu (⊥ b)", "relative_intensity": 6, "raman_active": false, "kinetic_energy": "K 73%, Gd 19%"}, {"frequency_cm-1": 77, "symmetry": "Bg", "relative_intensity": null, "raman_active": true, "kinetic_energy": "K 92%"}, {"frequency_cm-1": 77, "symmetry": "Au (∥ b)", "relative_intensity": 4, "raman_active": false, "kinetic_energy": "K 75%"}, {"frequency_cm-1": 82, "symmetry": "Bg", "relative_intensity": null, "raman_active": true, "kinetic_energy": "K 92%"}, {"frequency_cm-1": 82, "symmetry": "Bu (⊥ b)", "relative_intensity": 0, "raman_active": false, "kinetic_energy": "K 82%"}, {"frequency_cm-1": 85, "symmetry": "Au (∥ b)", "relative_intensity": 1, "raman_active": false, "kinetic_energy": "K 76%"}, {"frequency_cm-1": 86, "symmetry": "Ag", "relative_intensity": null, "raman_active": true, "kinetic_energy": "K 80%"}, {"frequency_cm-1": 87, "symmetry": "Bu (⊥ b)", "relative_intensity": 8, "raman_active": false, "kinetic_energy": "K 77%"}, {"frequency_cm-1": 87, "symmetry": "Bu (⊥ b)", "relative_intensity": 14, "raman_active": false, "kinetic_energy": "K 70%"}, {"frequency_cm-1": 87, "symmetry": "Au (∥ b)", "relative_intensity": 3, "raman_active": false, "kinetic_energy": "K 63%, B 15%"}, {"frequency_cm-1": 100, "symmetry": "Ag", "relative_intensity": null, "raman_active": true, "kinetic_energy": "B 54%, H 27%, K 19%", "motion": "shifts BH₄ groups"}, {"frequency_cm-1": 108, "symmetry": "Bg", "relative_intensity": null, "raman_active": true, "kinetic_energy": "K 47%, B 31%, H 22%"}, {"frequency_cm-1": 110, "symmetry": "Au (∥ b)", "relative_intensity": 2, "raman_active": false, "kinetic_energy": "K 74%"}, {"frequency_cm-1": 113, "symmetry": "Bu (⊥ b)", "relative_intensity": 0, "raman_active": false, "kinetic_energy": "K 74%"}, {"frequency_cm-1": 119, "symmetry": "Bg", "relative_intensity": null, "raman_active": true, "kinetic_energy": "B 68%, H 32%", "motion": "shifts BH₄ groups"}, {"frequency_cm-1": 120, "symmetry": "Ag", "relative_intensity": null, "raman_active": true, "kinetic_energy": "B 61%, H 24%, K 15%", "motion": "shifts BH₄ groups"}, {"frequency_cm-1": 139, "symmetry": "Ag", "relative_intensity": null, "raman_active": true, "kinetic_energy": "B 65%, H 33%", "motion": "shifts BH₄ groups"}, {"frequency_cm-1": 144, "symmetry": "Bg", "relative_intensity": null, "raman_active": true, "kinetic_energy": "B 69%, H 29%", "motion": "shifts BH₄ groups"}, {"frequency_cm-1": 146, "symmetry": "Au (∥ b)", "relative_intensity": 4, "raman_active": false, "kinetic_energy": "B 48%, H 26%, Gd 15%", "motion": "shifts BH₄ groups"}, {"frequency_cm-1": 148, "symmetry": "Bu (⊥ b)", "relative_intensity": 10, "raman_active": false, "kinetic_energy": "B 38%, H 37%"}, {"frequency_cm-1": 152, "symmetry": "Au (∥ b)", "relative_intensity": 2, "raman_active": false, "kinetic_energy": "B 47%, H 31%, Gd 17%", "motion": "shifts BH₄ groups"}, {"frequency_cm-1": 152, "symmetry": "Bu (⊥ b)", "relative_intensity": 17, "raman_active": false, "kinetic_energy": "B 50%, H 32%", "motion": "shifts BH₄ groups"}, {"frequency_cm-1": 154, "symmetry": "Bu (⊥ b)", "relative_intensity": 8, "raman_active": false, "kinetic_energy": "B 51%, H 26%", "motion": "shifts BH₄ groups"}, {"frequency_cm-1": 154, "symmetry": "Au (∥ b)", "relative_intensity": 0, "raman_active": false, "kinetic_energy": "B 53%, H 37%", "motion": "shifts BH₄ groups"}, {"frequency_cm-1": 161, "symmetry": "Au (∥ b)", "relative_intensity": 5, "raman_active": false, "kinetic_energy": "B 55%, H 33%", "motion": "shifts BH₄ groups"}, {"frequency_cm-1": 166, "symmetry": "Bu (⊥ b)", "relative_intensity": 11, "raman_active": false, "kinetic_energy": "B 54%, H 29%", "motion": "shifts BH₄ groups"}, {"frequency_cm-1": 182, "symmetry": "Au (∥ b)", "relative_intensity": 22, "raman_active": false, "kinetic_energy": "B 57%, H 30%", "motion": "shifts BH₄ groups"}, {"frequency_cm-1": 182, "symmetry": "Bu (⊥ b)", "relative_intensity": 7, "raman_active": false, "kinetic_energy": "B 51%, H 36%", "motion": "shifts BH₄ groups"}, {"frequency_cm-1": 187, "symmetry": "Ag", "relative_intensity": null, "raman_active": true, "kinetic_energy": "H 75%, B 25%", "motion": "turns BH₄ groups"}, {"frequency_cm-1": 189, "symmetry": "Bg", "relative_intensity": null, "raman_active": true, "kinetic_energy": "H 61%, B 38%"}, {"frequency_cm-1": 200, "symmetry": "Bg", "relative_intensity": null, "raman_active": true, "kinetic_energy": "H 60%, B 38%"}, {"frequency_cm-1": 202, "symmetry": "Au (∥ b)", "relative_intensity": 0, "raman_active": false, "kinetic_energy": "H 76%, B 21%", "motion": "turns BH₄ groups"}, {"frequency_cm-1": 204, "symmetry": "Bu (⊥ b)", "relative_intensity": 0, "raman_active": false, "kinetic_energy": "H 49%, B 45%", "motion": "shifts BH₄ groups"}, {"frequency_cm-1": 206, "symmetry": "Ag", "relative_intensity": null, "raman_active": true, "kinetic_energy": "B 56%, H 44%", "motion": "shifts BH₄ groups"}, {"frequency_cm-1": 211, "symmetry": "Ag", "relative_intensity": null, "raman_active": true, "kinetic_energy": "B 66%, H 34%", "motion": "shifts BH₄ groups"}, {"frequency_cm-1": 220, "symmetry": "Au (∥ b)", "relative_intensity": 0, "raman_active": false, "kinetic_energy": "B 48%, H 44%", "motion": "shifts BH₄ groups"}, {"frequency_cm-1": 222, "symmetry": "Bu (⊥ b)", "relative_intensity": 2, "raman_active": false, "kinetic_energy": "H 64%, B 33%"}, {"frequency_cm-1": 227, "symmetry": "Bg", "relative_intensity": null, "raman_active": true, "kinetic_energy": "B 58%, H 42%", "motion": "shifts BH₄ groups"}, {"frequency_cm-1": 227, "symmetry": "Ag", "relative_intensity": null, "raman_active": true, "kinetic_energy": "B 51%, H 48%", "motion": "shifts BH₄ groups"}, {"frequency_cm-1": 233, "symmetry": "Bg", "relative_intensity": null, "raman_active": true, "kinetic_energy": "B 66%, H 33%", "motion": "shifts BH₄ groups"}, {"frequency_cm-1": 240, "symmetry": "Ag", "relative_intensity": null, "raman_active": true, "kinetic_energy": "H 80%, B 18%", "motion": "turns BH₄ groups"}, {"frequency_cm-1": 240, "symmetry": "Au (∥ b)", "relative_intensity": 0, "raman_active": false, "kinetic_energy": "H 82%", "motion": "turns BH₄ groups"}, {"frequency_cm-1": 243, "symmetry": "Bu (⊥ b)", "relative_intensity": 1, "raman_active": false, "kinetic_energy": "H 75%, B 21%", "motion": "turns BH₄ groups"}, {"frequency_cm-1": 254, "symmetry": "Bg", "relative_intensity": null, "raman_active": true, "kinetic_energy": "H 82%", "motion": "turns BH₄ groups"}, {"frequency_cm-1": 265, "symmetry": "Bu (⊥ b)", "relative_intensity": 3, "raman_active": false, "kinetic_energy": "H 87%", "motion": "turns BH₄ groups"}, {"frequency_cm-1": 265, "symmetry": "Au (∥ b)", "relative_intensity": 0, "raman_active": false, "kinetic_energy": "H 89%", "motion": "turns BH₄ groups"}, {"frequency_cm-1": 273, "symmetry": "Bg", "relative_intensity": null, "raman_active": true, "kinetic_energy": "H 89%", "motion": "turns BH₄ groups"}, {"frequency_cm-1": 279, "symmetry": "Ag", "relative_intensity": null, "raman_active": true, "kinetic_energy": "H 77%, B 23%", "motion": "turns BH₄ groups"}, {"frequency_cm-1": 279, "symmetry": "Au (∥ b)", "relative_intensity": 19, "raman_active": false, "kinetic_energy": "B 50%, H 40%", "motion": "shifts BH₄ groups"}, {"frequency_cm-1": 280, "symmetry": "Bu (⊥ b)", "relative_intensity": 13, "raman_active": false, "kinetic_energy": "B 46%, H 43%", "motion": "shifts BH₄ groups"}, {"frequency_cm-1": 284, "symmetry": "Ag", "relative_intensity": null, "raman_active": true, "kinetic_energy": "H 83%, B 16%", "motion": "turns BH₄ groups"}, {"frequency_cm-1": 293, "symmetry": "Bg", "relative_intensity": null, "raman_active": true, "kinetic_energy": "H 65%, B 34%"}, {"frequency_cm-1": 294, "symmetry": "Ag", "relative_intensity": null, "raman_active": true, "kinetic_energy": "B 56%, H 44%", "motion": "shifts BH₄ groups"}, {"frequency_cm-1": 295, "symmetry": "Bu (⊥ b)", "relative_intensity": 18, "raman_active": false, "kinetic_energy": "B 50%, H 43%", "motion": "shifts BH₄ groups"}, {"frequency_cm-1": 298, "symmetry": "Au (∥ b)", "relative_intensity": 12, "raman_active": false, "kinetic_energy": "B 48%, H 42%", "motion": "shifts BH₄ groups"}, {"frequency_cm-1": 308, "symmetry": "Bg", "relative_intensity": null, "raman_active": true, "kinetic_energy": "B 54%, H 45%", "motion": "shifts BH₄ groups"}, {"frequency_cm-1": 310, "symmetry": "Bu (⊥ b)", "relative_intensity": 27, "raman_active": false, "kinetic_energy": "H 48%, B 44%", "motion": "shifts BH₄ groups"}, {"frequency_cm-1": 315, "symmetry": "Au (∥ b)", "relative_intensity": 0, "raman_active": false, "kinetic_energy": "H 56%, B 37%"}, {"frequency_cm-1": 319, "symmetry": "Ag", "relative_intensity": null, "raman_active": true, "kinetic_energy": "B 54%, H 46%", "motion": "shifts BH₄ groups"}, {"frequency_cm-1": 321, "symmetry": "Au (∥ b)", "relative_intensity": 0, "raman_active": false, "kinetic_energy": "B 49%, H 47%", "motion": "shifts BH₄ groups"}, {"frequency_cm-1": 326, "symmetry": "Bu (⊥ b)", "relative_intensity": 8, "raman_active": false, "kinetic_energy": "H 51%, B 45%", "motion": "shifts BH₄ groups"}, {"frequency_cm-1": 328, "symmetry": "Bg", "relative_intensity": null, "raman_active": true, "kinetic_energy": "H 68%, B 31%", "motion": "turns BH₄ groups"}, {"frequency_cm-1": 335, "symmetry": "Ag", "relative_intensity": null, "raman_active": true, "kinetic_energy": "H 87%", "motion": "turns BH₄ groups"}, {"frequency_cm-1": 336, "symmetry": "Au (∥ b)", "relative_intensity": 0, "raman_active": false, "kinetic_energy": "H 71%, B 26%", "motion": "turns BH₄ groups"}, {"frequency_cm-1": 336, "symmetry": "Bu (⊥ b)", "relative_intensity": 2, "raman_active": false, "kinetic_energy": "H 83%", "motion": "turns BH₄ groups"}, {"frequency_cm-1": 338, "symmetry": "Bg", "relative_intensity": null, "raman_active": true, "kinetic_energy": "H 71%, B 28%", "motion": "turns BH₄ groups"}, {"frequency_cm-1": 359, "symmetry": "Ag", "relative_intensity": null, "raman_active": true, "kinetic_energy": "H 72%, B 28%", "motion": "turns BH₄ groups"}, {"frequency_cm-1": 359, "symmetry": "Bg", "relative_intensity": null, "raman_active": true, "kinetic_energy": "H 65%, B 35%", "motion": "turns BH₄ groups"}, {"frequency_cm-1": 366, "symmetry": "Au (∥ b)", "relative_intensity": 9, "raman_active": false, "kinetic_energy": "H 84%", "motion": "turns BH₄ groups"}, {"frequency_cm-1": 368, "symmetry": "Bu (⊥ b)", "relative_intensity": 2, "raman_active": false, "kinetic_energy": "H 81%, B 17%", "motion": "turns BH₄ groups"}, {"frequency_cm-1": 379, "symmetry": "Bg", "relative_intensity": null, "raman_active": true, "kinetic_energy": "B 57%, H 42%", "motion": "shifts BH₄ groups"}, {"frequency_cm-1": 382, "symmetry": "Ag", "relative_intensity": null, "raman_active": true, "kinetic_energy": "B 58%, H 42%", "motion": "shifts BH₄ groups"}, {"frequency_cm-1": 560, "symmetry": "Au (∥ b)", "relative_intensity": 0, "raman_active": false, "kinetic_energy": "H 96%", "motion": "turns BH₄ groups"}, {"frequency_cm-1": 560, "symmetry": "Bu (⊥ b)", "relative_intensity": 0, "raman_active": false, "kinetic_energy": "H 96%", "motion": "turns BH₄ groups"}, {"frequency_cm-1": 571, "symmetry": "Bu (⊥ b)", "relative_intensity": 0, "raman_active": false, "kinetic_energy": "H 92%", "motion": "turns BH₄ groups"}, {"frequency_cm-1": 571, "symmetry": "Au (∥ b)", "relative_intensity": 0, "raman_active": false, "kinetic_energy": "H 92%", "motion": "turns BH₄ groups"}, {"frequency_cm-1": 583, "symmetry": "Bu (⊥ b)", "relative_intensity": 0, "raman_active": false, "kinetic_energy": "H 93%", "motion": "turns BH₄ groups"}, {"frequency_cm-1": 584, "symmetry": "Au (∥ b)", "relative_intensity": 0, "raman_active": false, "kinetic_energy": "H 93%", "motion": "turns BH₄ groups"}, {"frequency_cm-1": 597, "symmetry": "Bg", "relative_intensity": null, "raman_active": true, "kinetic_energy": "H 97%", "motion": "turns BH₄ groups"}, {"frequency_cm-1": 597, "symmetry": "Ag", "relative_intensity": null, "raman_active": true, "kinetic_energy": "H 97%", "motion": "turns BH₄ groups"}, {"frequency_cm-1": 612, "symmetry": "Bg", "relative_intensity": null, "raman_active": true, "kinetic_energy": "H 93%", "motion": "turns BH₄ groups"}, {"frequency_cm-1": 612, "symmetry": "Ag", "relative_intensity": null, "raman_active": true, "kinetic_energy": "H 93%", "motion": "turns BH₄ groups"}, {"frequency_cm-1": 620, "symmetry": "Bg", "relative_intensity": null, "raman_active": true, "kinetic_energy": "H 94%", "motion": "turns BH₄ groups"}, {"frequency_cm-1": 621, "symmetry": "Ag", "relative_intensity": null, "raman_active": true, "kinetic_energy": "H 94%", "motion": "turns BH₄ groups"}, {"frequency_cm-1": 1045, "symmetry": "Ag", "relative_intensity": null, "raman_active": true, "kinetic_energy": "H 84%, B 16%", "motion": "bends BH₄ groups"}, {"frequency_cm-1": 1045, "symmetry": "Bu (⊥ b)", "relative_intensity": 12, "raman_active": false, "kinetic_energy": "H 83%, B 17%", "motion": "bends BH₄ groups"}, {"frequency_cm-1": 1045, "symmetry": "Bg", "relative_intensity": null, "raman_active": true, "kinetic_energy": "H 84%, B 16%", "motion": "bends BH₄ groups"}, {"frequency_cm-1": 1046, "symmetry": "Au (∥ b)", "relative_intensity": 2, "raman_active": false, "kinetic_energy": "H 83%, B 17%", "motion": "bends BH₄ groups"}, {"frequency_cm-1": 1047, "symmetry": "Bu (⊥ b)", "relative_intensity": 0, "raman_active": false, "kinetic_energy": "H 84%, B 16%", "motion": "bends BH₄ groups"}, {"frequency_cm-1": 1047, "symmetry": "Bg", "relative_intensity": null, "raman_active": true, "kinetic_energy": "H 84%, B 16%", "motion": "bends BH₄ groups"}, {"frequency_cm-1": 1047, "symmetry": "Ag", "relative_intensity": null, "raman_active": true, "kinetic_energy": "H 84%, B 16%", "motion": "bends BH₄ groups"}, {"frequency_cm-1": 1047, "symmetry": "Au (∥ b)", "relative_intensity": 4, "raman_active": false, "kinetic_energy": "H 84%, B 16%", "motion": "bends BH₄ groups"}, {"frequency_cm-1": 1048, "symmetry": "Au (∥ b)", "relative_intensity": 0, "raman_active": false, "kinetic_energy": "H 84%, B 16%", "motion": "bends BH₄ groups"}, {"frequency_cm-1": 1048, "symmetry": "Bu (⊥ b)", "relative_intensity": 10, "raman_active": false, "kinetic_energy": "H 84%, B 16%", "motion": "bends BH₄ groups"}, {"frequency_cm-1": 1049, "symmetry": "Ag", "relative_intensity": null, "raman_active": true, "kinetic_energy": "H 84%, B 16%", "motion": "bends BH₄ groups"}, {"frequency_cm-1": 1049, "symmetry": "Bg", "relative_intensity": null, "raman_active": true, "kinetic_energy": "H 84%, B 16%", "motion": "bends BH₄ groups"}, {"frequency_cm-1": 1130, "symmetry": "Bu (⊥ b)", "relative_intensity": 16, "raman_active": false, "kinetic_energy": "H 86%", "motion": "bends BH₄ groups"}, {"frequency_cm-1": 1131, "symmetry": "Au (∥ b)", "relative_intensity": 26, "raman_active": false, "kinetic_energy": "H 86%", "motion": "bends BH₄ groups"}, {"frequency_cm-1": 1138, "symmetry": "Bu (⊥ b)", "relative_intensity": 18, "raman_active": false, "kinetic_energy": "H 88%", "motion": "bends BH₄ groups"}, {"frequency_cm-1": 1138, "symmetry": "Au (∥ b)", "relative_intensity": 7, "raman_active": false, "kinetic_energy": "H 88%", "motion": "bends BH₄ groups"}, {"frequency_cm-1": 1140, "symmetry": "Ag", "relative_intensity": null, "raman_active": true, "kinetic_energy": "H 88%", "motion": "bends BH₄ groups"}, {"frequency_cm-1": 1141, "symmetry": "Bg", "relative_intensity": null, "raman_active": true, "kinetic_energy": "H 88%", "motion": "bends BH₄ groups"}, {"frequency_cm-1": 1141, "symmetry": "Bu (⊥ b)", "relative_intensity": 36, "raman_active": false, "kinetic_energy": "H 86%", "motion": "bends BH₄ groups"}, {"frequency_cm-1": 1143, "symmetry": "Ag", "relative_intensity": null, "raman_active": true, "kinetic_energy": "H 89%", "motion": "bends BH₄ groups"}, {"frequency_cm-1": 1145, "symmetry": "Bg", "relative_intensity": null, "raman_active": true, "kinetic_energy": "H 89%", "motion": "bends BH₄ groups"}, {"frequency_cm-1": 1147, "symmetry": "Au (∥ b)", "relative_intensity": 0, "raman_active": false, "kinetic_energy": "H 86%", "motion": "bends BH₄ groups"}, {"frequency_cm-1": 1153, "symmetry": "Bg", "relative_intensity": null, "raman_active": true, "kinetic_energy": "H 89%", "motion": "bends BH₄ groups"}, {"frequency_cm-1": 1154, "symmetry": "Ag", "relative_intensity": null, "raman_active": true, "kinetic_energy": "H 89%", "motion": "bends BH₄ groups"}, {"frequency_cm-1": 1175, "symmetry": "Au (∥ b)", "relative_intensity": 19, "raman_active": false, "kinetic_energy": "H 91%", "motion": "bends BH₄ groups"}, {"frequency_cm-1": 1176, "symmetry": "Bu (⊥ b)", "relative_intensity": 1, "raman_active": false, "kinetic_energy": "H 91%", "motion": "bends BH₄ groups"}, {"frequency_cm-1": 1176, "symmetry": "Ag", "relative_intensity": null, "raman_active": true, "kinetic_energy": "H 91%", "motion": "bends BH₄ groups"}, {"frequency_cm-1": 1176, "symmetry": "Bu (⊥ b)", "relative_intensity": 7, "raman_active": false, "kinetic_energy": "H 92%", "motion": "bends BH₄ groups"}, {"frequency_cm-1": 1177, "symmetry": "Au (∥ b)", "relative_intensity": 2, "raman_active": false, "kinetic_energy": "H 91%", "motion": "bends BH₄ groups"}, {"frequency_cm-1": 1177, "symmetry": "Bg", "relative_intensity": null, "raman_active": true, "kinetic_energy": "H 91%", "motion": "bends BH₄ groups"}, {"frequency_cm-1": 1182, "symmetry": "Ag", "relative_intensity": null, "raman_active": true, "kinetic_energy": "H 91%", "motion": "bends BH₄ groups"}, {"frequency_cm-1": 1182, "symmetry": "Bg", "relative_intensity": null, "raman_active": true, "kinetic_energy": "H 91%", "motion": "bends BH₄ groups"}, {"frequency_cm-1": 1189, "symmetry": "Au (∥ b)", "relative_intensity": 0, "raman_active": false, "kinetic_energy": "H 93%", "motion": "bends BH₄ groups"}, {"frequency_cm-1": 1190, "symmetry": "Bu (⊥ b)", "relative_intensity": 5, "raman_active": false, "kinetic_energy": "H 93%", "motion": "bends BH₄ groups"}, {"frequency_cm-1": 1190, "symmetry": "Ag", "relative_intensity": null, "raman_active": true, "kinetic_energy": "H 92%", "motion": "bends BH₄ groups"}, {"frequency_cm-1": 1190, "symmetry": "Bg", "relative_intensity": null, "raman_active": true, "kinetic_energy": "H 93%", "motion": "bends BH₄ groups"}, {"frequency_cm-1": 1219, "symmetry": "Bu (⊥ b)", "relative_intensity": 7, "raman_active": false, "kinetic_energy": "H 93%", "motion": "bends BH₄ groups"}, {"frequency_cm-1": 1220, "symmetry": "Au (∥ b)", "relative_intensity": 2, "raman_active": false, "kinetic_energy": "H 94%", "motion": "bends BH₄ groups"}, {"frequency_cm-1": 1220, "symmetry": "Bg", "relative_intensity": null, "raman_active": true, "kinetic_energy": "H 94%", "motion": "bends BH₄ groups"}, {"frequency_cm-1": 1220, "symmetry": "Ag", "relative_intensity": null, "raman_active": true, "kinetic_energy": "H 94%", "motion": "bends BH₄ groups"}, {"frequency_cm-1": 1222, "symmetry": "Bu (⊥ b)", "relative_intensity": 4, "raman_active": false, "kinetic_energy": "H 94%", "motion": "bends BH₄ groups"}, {"frequency_cm-1": 1222, "symmetry": "Au (∥ b)", "relative_intensity": 0, "raman_active": false, "kinetic_energy": "H 95%", "motion": "bends BH₄ groups"}, {"frequency_cm-1": 1222, "symmetry": "Bg", "relative_intensity": null, "raman_active": true, "kinetic_energy": "H 94%", "motion": "bends BH₄ groups"}, {"frequency_cm-1": 1223, "symmetry": "Ag", "relative_intensity": null, "raman_active": true, "kinetic_energy": "H 94%", "motion": "bends BH₄ groups"}, {"frequency_cm-1": 1225, "symmetry": "Au (∥ b)", "relative_intensity": 3, "raman_active": false, "kinetic_energy": "H 94%", "motion": "bends BH₄ groups"}, {"frequency_cm-1": 1225, "symmetry": "Bu (⊥ b)", "relative_intensity": 0, "raman_active": false, "kinetic_energy": "H 94%", "motion": "bends BH₄ groups"}, {"frequency_cm-1": 1227, "symmetry": "Bg", "relative_intensity": null, "raman_active": true, "kinetic_energy": "H 94%", "motion": "bends BH₄ groups"}, {"frequency_cm-1": 1227, "symmetry": "Ag", "relative_intensity": null, "raman_active": true, "kinetic_energy": "H 94%", "motion": "bends BH₄ groups"}, {"frequency_cm-1": 1309, "symmetry": "Bu (⊥ b)", "relative_intensity": 12, "raman_active": false, "kinetic_energy": "H 99%", "motion": "bends BH₄ groups"}, {"frequency_cm-1": 1309, "symmetry": "Au (∥ b)", "relative_intensity": 24, "raman_active": false, "kinetic_energy": "H 99%", "motion": "bends BH₄ groups"}, {"frequency_cm-1": 1320, "symmetry": "Ag", "relative_intensity": null, "raman_active": true, "kinetic_energy": "H 99%", "motion": "bends BH₄ groups"}, {"frequency_cm-1": 1321, "symmetry": "Bg", "relative_intensity": null, "raman_active": true, "kinetic_energy": "H 99%", "motion": "bends BH₄ groups"}, {"frequency_cm-1": 1328, "symmetry": "Bu (⊥ b)", "relative_intensity": 38, "raman_active": false, "kinetic_energy": "H 99%", "motion": "bends BH₄ groups"}, {"frequency_cm-1": 1328, "symmetry": "Au (∥ b)", "relative_intensity": 9, "raman_active": false, "kinetic_energy": "H 99%", "motion": "bends BH₄ groups"}, {"frequency_cm-1": 1340, "symmetry": "Bu (⊥ b)", "relative_intensity": 44, "raman_active": false, "kinetic_energy": "H 99%", "motion": "bends BH₄ groups"}, {"frequency_cm-1": 1341, "symmetry": "Au (∥ b)", "relative_intensity": 0, "raman_active": false, "kinetic_energy": "H 99%", "motion": "bends BH₄ groups"}, {"frequency_cm-1": 1342, "symmetry": "Ag", "relative_intensity": null, "raman_active": true, "kinetic_energy": "H 99%", "motion": "bends BH₄ groups"}, {"frequency_cm-1": 1343, "symmetry": "Bg", "relative_intensity": null, "raman_active": true, "kinetic_energy": "H 99%", "motion": "bends BH₄ groups"}, {"frequency_cm-1": 1353, "symmetry": "Ag", "relative_intensity": null, "raman_active": true, "kinetic_energy": "H 99%", "motion": "bends BH₄ groups"}, {"frequency_cm-1": 1355, "symmetry": "Bg", "relative_intensity": null, "raman_active": true, "kinetic_energy": "H 99%", "motion": "bends BH₄ groups"}, {"frequency_cm-1": 2304, "symmetry": "Bu (⊥ b)", "relative_intensity": 100, "raman_active": false, "kinetic_energy": "H 96%", "motion": "stretches B–H"}, {"frequency_cm-1": 2304, "symmetry": "Au (∥ b)", "relative_intensity": 3, "raman_active": false, "kinetic_energy": "H 96%", "motion": "stretches B–H"}, {"frequency_cm-1": 2312, "symmetry": "Bu (⊥ b)", "relative_intensity": 92, "raman_active": false, "kinetic_energy": "H 97%", "motion": "stretches B–H"}, {"frequency_cm-1": 2312, "symmetry": "Ag", "relative_intensity": null, "raman_active": true, "kinetic_energy": "H 96%", "motion": "stretches B–H"}, {"frequency_cm-1": 2313, "symmetry": "Bg", "relative_intensity": null, "raman_active": true, "kinetic_energy": "H 96%", "motion": "stretches B–H"}, {"frequency_cm-1": 2315, "symmetry": "Au (∥ b)", "relative_intensity": 2, "raman_active": false, "kinetic_energy": "H 97%", "motion": "stretches B–H"}, {"frequency_cm-1": 2320, "symmetry": "Bu (⊥ b)", "relative_intensity": 27, "raman_active": false, "kinetic_energy": "H 97%", "motion": "stretches B–H"}, {"frequency_cm-1": 2320, "symmetry": "Ag", "relative_intensity": null, "raman_active": true, "kinetic_energy": "H 97%", "motion": "stretches B–H"}, {"frequency_cm-1": 2320, "symmetry": "Au (∥ b)", "relative_intensity": 38, "raman_active": false, "kinetic_energy": "H 97%", "motion": "stretches B–H"}, {"frequency_cm-1": 2322, "symmetry": "Bg", "relative_intensity": null, "raman_active": true, "kinetic_energy": "H 97%", "motion": "stretches B–H"}, {"frequency_cm-1": 2326, "symmetry": "Au (∥ b)", "relative_intensity": 78, "raman_active": false, "kinetic_energy": "H 92%", "motion": "stretches B–H antisymmetrically"}, {"frequency_cm-1": 2326, "symmetry": "Bu (⊥ b)", "relative_intensity": 2, "raman_active": false, "kinetic_energy": "H 92%", "motion": "stretches B–H antisymmetrically"}, {"frequency_cm-1": 2331, "symmetry": "Ag", "relative_intensity": null, "raman_active": true, "kinetic_energy": "H 98%", "motion": "stretches B–H"}, {"frequency_cm-1": 2331, "symmetry": "Au (∥ b)", "relative_intensity": 9, "raman_active": false, "kinetic_energy": "H 91%", "motion": "stretches B–H antisymmetrically"}, {"frequency_cm-1": 2332, "symmetry": "Bg", "relative_intensity": null, "raman_active": true, "kinetic_energy": "H 98%", "motion": "stretches B–H"}, {"frequency_cm-1": 2332, "symmetry": "Bu (⊥ b)", "relative_intensity": 35, "raman_active": false, "kinetic_energy": "H 91%", "motion": "stretches B–H antisymmetrically"}, {"frequency_cm-1": 2339, "symmetry": "Ag", "relative_intensity": null, "raman_active": true, "kinetic_energy": "H 91%", "motion": "stretches B–H antisymmetrically"}, {"frequency_cm-1": 2339, "symmetry": "Bg", "relative_intensity": null, "raman_active": true, "kinetic_energy": "H 91%", "motion": "stretches B–H antisymmetrically"}, {"frequency_cm-1": 2343, "symmetry": "Bu (⊥ b)", "relative_intensity": 42, "raman_active": false, "kinetic_energy": "H 91%", "motion": "stretches B–H antisymmetrically"}, {"frequency_cm-1": 2345, "symmetry": "Ag", "relative_intensity": null, "raman_active": true, "kinetic_energy": "H 91%", "motion": "stretches B–H antisymmetrically"}, {"frequency_cm-1": 2346, "symmetry": "Bg", "relative_intensity": null, "raman_active": true, "kinetic_energy": "H 91%", "motion": "stretches B–H antisymmetrically"}, {"frequency_cm-1": 2346, "symmetry": "Au (∥ b)", "relative_intensity": 0, "raman_active": false, "kinetic_energy": "H 91%", "motion": "stretches B–H antisymmetrically"}, {"frequency_cm-1": 2358, "symmetry": "Ag", "relative_intensity": null, "raman_active": true, "kinetic_energy": "H 91%", "motion": "stretches B–H antisymmetrically"}, {"frequency_cm-1": 2359, "symmetry": "Bg", "relative_intensity": null, "raman_active": true, "kinetic_energy": "H 91%", "motion": "stretches B–H antisymmetrically"}, {"frequency_cm-1": 2436, "symmetry": "Bu (⊥ b)", "relative_intensity": 60, "raman_active": false, "kinetic_energy": "H 94%", "motion": "stretches B–H"}, {"frequency_cm-1": 2437, "symmetry": "Au (∥ b)", "relative_intensity": 54, "raman_active": false, "kinetic_energy": "H 94%", "motion": "stretches B–H"}, {"frequency_cm-1": 2441, "symmetry": "Bg", "relative_intensity": null, "raman_active": true, "kinetic_energy": "H 94%", "motion": "stretches B–H"}, {"frequency_cm-1": 2441, "symmetry": "Ag", "relative_intensity": null, "raman_active": true, "kinetic_energy": "H 94%", "motion": "stretches B–H"}, {"frequency_cm-1": 2441, "symmetry": "Bu (⊥ b)", "relative_intensity": 73, "raman_active": false, "kinetic_energy": "H 94%", "motion": "stretches B–H"}, {"frequency_cm-1": 2444, "symmetry": "Ag", "relative_intensity": null, "raman_active": true, "kinetic_energy": "H 93%", "motion": "stretches B–H"}, {"frequency_cm-1": 2444, "symmetry": "Au (∥ b)", "relative_intensity": 3, "raman_active": false, "kinetic_energy": "H 93%", "motion": "stretches B–H"}, {"frequency_cm-1": 2446, "symmetry": "Bu (⊥ b)", "relative_intensity": 61, "raman_active": false, "kinetic_energy": "H 94%", "motion": "stretches B–H"}, {"frequency_cm-1": 2447, "symmetry": "Bg", "relative_intensity": null, "raman_active": true, "kinetic_energy": "H 93%", "motion": "stretches B–H"}, {"frequency_cm-1": 2447, "symmetry": "Au (∥ b)", "relative_intensity": 51, "raman_active": false, "kinetic_energy": "H 94%", "motion": "stretches B–H"}, {"frequency_cm-1": 2457, "symmetry": "Ag", "relative_intensity": null, "raman_active": true, "kinetic_energy": "H 93%", "motion": "stretches B–H"}, {"frequency_cm-1": 2459, "symmetry": "Bg", "relative_intensity": null, "raman_active": true, "kinetic_energy": "H 93%", "motion": "stretches B–H"}, {"frequency_cm-1": 2462, "symmetry": "Au (∥ b)", "relative_intensity": 8, "raman_active": false, "kinetic_energy": "H 90%", "motion": "stretches B–H antisymmetrically"}, {"frequency_cm-1": 2467, "symmetry": "Bu (⊥ b)", "relative_intensity": 32, "raman_active": false, "kinetic_energy": "H 90%", "motion": "stretches B–H antisymmetrically"}, {"frequency_cm-1": 2475, "symmetry": "Bg", "relative_intensity": null, "raman_active": true, "kinetic_energy": "H 90%", "motion": "stretches B–H antisymmetrically"}, {"frequency_cm-1": 2475, "symmetry": "Ag", "relative_intensity": null, "raman_active": true, "kinetic_energy": "H 90%", "motion": "stretches B–H antisymmetrically"}, {"frequency_cm-1": 2485, "symmetry": "Bu (⊥ b)", "relative_intensity": 62, "raman_active": false, "kinetic_energy": "H 90%", "motion": "stretches B–H antisymmetrically"}, {"frequency_cm-1": 2486, "symmetry": "Ag", "relative_intensity": null, "raman_active": true, "kinetic_energy": "H 90%", "motion": "stretches B–H antisymmetrically"}, {"frequency_cm-1": 2490, "symmetry": "Au (∥ b)", "relative_intensity": 38, "raman_active": false, "kinetic_energy": "H 90%", "motion": "stretches B–H antisymmetrically"}, {"frequency_cm-1": 2490, "symmetry": "Bg", "relative_intensity": null, "raman_active": true, "kinetic_energy": "H 90%", "motion": "stretches B–H antisymmetrically"}, {"frequency_cm-1": 2492, "symmetry": "Au (∥ b)", "relative_intensity": 0, "raman_active": false, "kinetic_energy": "H 90%", "motion": "stretches B–H antisymmetrically"}, {"frequency_cm-1": 2494, "symmetry": "Ag", "relative_intensity": null, "raman_active": true, "kinetic_energy": "H 90%", "motion": "stretches B–H antisymmetrically"}, {"frequency_cm-1": 2501, "symmetry": "Bu (⊥ b)", "relative_intensity": 7, "raman_active": false, "kinetic_energy": "H 90%", "motion": "stretches B–H antisymmetrically"}, {"frequency_cm-1": 2503, "symmetry": "Bg", "relative_intensity": null, "raman_active": true, "kinetic_energy": "H 90%", "motion": "stretches B–H antisymmetrically"}]}, "ground_state": {"method": "r²SCAN", "program": "dft", "energy_above_hull_meV_per_atom": 5, "magnetic_order": "ferromagnetic", "kind_of_order_is_decided_in_this_method": false}, "notes_on_the_results": {"notes": ["The second strongest line, at 2312 cm⁻¹, is 92% as strong as the strongest, so a small error could make them change places.", "The Born charges, as means over directions and each element's atoms, are 1.21 for K, 3.22 for Gd, 0.23 for B and −0.34 for H. A line's dipole needn't follow from the mean Born charges, since their principal values run from −0.75 to −0.12 for H.", "The remaining notes are on the crystal's structure and ground state.", "The crystal's relaxation moved far from the starting structure.", "The magnetic order is undecided, since the lowest states are too close to rank with confidence. The spins lie 7.7 Å or more apart and hardly couple, so they would be paramagnetic at all but the lowest temperatures."]}, "run_times": {"this_property": ["r²SCAN finite-difference Γ-point phonons with their ground state (68 atoms, 18 k-points, spin-polarised): 25 min on 16 vCPUs (AMD EPYC).", "r²SCAN single point with Berry-phase polarisation, 103 runs (68 atoms, 18 k-points, spin-polarised): 15 to 57 s each on 16 vCPUs, summing to 58 min.", "HSE06 single point (68 atoms, 4 k-points, spin-polarised): 23 s on 16 vCPUs (AMD EPYC).", "HSE06 DFPT permittivity and Born charges with their ground state (68 atoms, 4 k-points, further k-points of its own for the field's response, spin-polarised): 5.0 min on 32 vCPUs (Intel Xeon).", "Together these used 25 vCPU-hours."]}}